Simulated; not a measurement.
{"formula": "Ba2TmNbO6", "space_group": "Fm-3m", "property": "Bader charges", "method": {"name": "r²SCAN, with Bader's analysis of the density", "program": "our DFT code", "known_error": "In our tests on ten compounds of lanthanides with 4f in the core, our DFT code's charge on the lanthanide was 0.03 to 0.08 e higher than VASP's, and no other element's differed by more."}, "notes": ["A Bader charge is not an oxidation state: in a salt it's usually smaller, and in an alloy it also counts how the atoms share the space.", "Our own script averages the atoms' charges, and gives any maximum of the density on a bond between two like atoms of a non-metal or metalloid to those atoms.", "The remaining notes are on the crystal's structure and ground state.", "Tm is calculated as trivalent, with its 4f electrons held in the core, so their moment and levels are left out. Its PAW file is pslibrary's, regenerated with an added f projector that was set by agreement with VASP.", "Tm's empty 4f level may really lie below the conduction band, and narrow the gap.", "The gap in r²SCAN is usually too narrow, unless a real 4f level lies inside it."], "values": {"mean_charges_e": {"Ba": 1.59, "Tm": 2.17, "Nb": 2.86, "O": -1.37}, "mean_basin_volumes_Å3": {"Ba": 22.6, "Tm": 11.7, "Nb": 8.8, "O": 13.7}}, "structure": {"cell": {"a": 8.396}, "sites": [["Ba", "8c", 0.25, 0.25, 0.25], ["Tm", "4a", 0, 0, 0], ["Nb", "4b", 0.5, 0.5, 0.5], ["O", "24e", 0.2622, 0, 0]], "relaxed_in": "r²SCAN", "starting_structure": "a calculated one from the Materials Project"}, "ground_state": {"method": "r²SCAN", "program": "our DFT code", "energy_above_hull_meV_per_atom": 0, "magnetic_order_without_4f_moments": "none"}, "run_times": {"this_property": ["Our DFT code, r²SCAN single point with Bader charges (10 atoms, 7×7×7 k-mesh): 10 s on 4 vCPUs (AMD EPYC)."]}}